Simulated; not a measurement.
{"title": "On β-ZrF₄(100) with one added ZrF₄ unit, one Zr atom takes 3 Cl in exchange for the surface's halide", "sort": "ligand exchange", "process": "A model of a step in thermal atomic layer etching. Materials and reagents are varied systematically, so this pair needn't be a known or workable etch.", "surface": "β-ZrF₄(100) with one added ZrF₄ unit. The reacting atom is the added Zr. As prepared it has 6 F as neighbours, of which 2 F are terminal. But the starting surface here is a rebuilt form that a search found, 0.06 eV below the prepared one in r²SCAN+rVV10, in which the Zr atom has 6 F as neighbours.", "notation": "Each energy is that of its equation's right side less the left, so it's negative where energy is released. What isn't in square brackets is a gas.", "series": [{"series": "On fluorides and fluorinated surfaces, a metal atom takes 3 Cl in exchange for the surface's halide", "what_changes": "the surface", "here": "β-ZrF₄(100) with one added ZrF₄ unit"}, {"series": "On surfaces of ZrF₄, a metal atom takes 3 Cl in exchange for the surface's halide", "what_changes": "the face or the site", "here": "β-ZrF₄(100) with one added ZrF₄ unit"}, {"series": "On β-ZrF₄(100) with one added ZrF₄ unit, one Zr atom takes 3 of an anionic ligand in exchange for the surface's halide", "what_changes": "the ligand", "here": "Cl"}, {"series": "On β-ZrF₄(100) with one added ZrF₄ unit, one Zr atom takes one Cl after another", "what_changes": "their number", "here": 3}], "method": {"slab": "The slab was cut from the crystal, at r²SCAN+rVV10's lattice, as a stoichiometric and nonpolar one whose ending the learned potential PET-MAD chose. Both its sides were relaxed in r²SCAN+rVV10 before its lowest atoms were held. One formula unit was then put on top, in the lowest place that the potential found, as a model of a rough surface. A search with that potential then led to a lower form of its top, which DFT confirmed and relaxed. For this record DFT relaxed all but the 54 held atoms of the slab's 165 (Zr₃₃F₁₃₂), in a periodic cell of 12.59 by 12.59 Å at 75° (1.54 nm²) that is 35 Å high.", "dft": "Plane-wave PAW DFT in our DFT code, with a cutoff of 570 eV (around which the plane waves fade out), the Γ point alone, Gaussian smearing of 0.02 eV and a dipole correction. Each gas is one molecule in a box, at the same cutoff. Structures were converged on r²SCAN+rVV10's own forces, to 0.03 eV/Å unless a doubt says otherwise, by our optimiser, in which a learned potential only chooses the next point. Each energy is then a single point with a search for lower electronic states, magnetic ones included. The values in HSE06-D3(BJ), rev-vdW-DF2, RPBE and ωB97M-V are such single points on r²SCAN+rVV10's structures, and not those methods' own minima or saddles. RPBE has no dispersion term, so can put a state that dispersion binds, as it does a large adsorbed molecule, far too high.", "search": "Each changed surface was searched with the potential PET-MAD-S 1.6, learned from r²SCAN without spin, with D3(BJ) added, in 432 to 480 relaxations from random starts, short hot dynamics, ligands placed anew and hops of anions. Only forms in which every ligand is whole and bonded to the reacting atom, and no other metal atom has moved by over 1.6 Å, were counted. Those counts include a deeper search, from new starts and with more moves of anions, for the surface with 2 Cl on its Zr atom and 2 F fewer, the surface with 3 Cl on its Zr atom and 3 F fewer and the surface without its Zr atom and 4 F. The vacancy was also searched without the limit on moves, which gained 0.1 eV at most. More starts were then made from these states' forms and their relatives' (with other ligands, or more or fewer, on this slab or a like one), and most were first relaxed and ranked with a second learned potential. Such a start led DFT to the given form of [the starting surface]. This record's counts and times leave out that ranking, and the starts that weren't kept. Molecules' shapes and spins were searched with the learned potential OrbMol-v2. DFT relaxed the lowest one or few of each, and its own lowest is given. A lower form may exist.", "crystal": "The bulk crystal is ZrF₄ in the space group C2/c, relaxed in r²SCAN+rVV10, with a 3×3×4 mesh of k-points."}, "known_errors": ["This sort missed our check against the temperatures at which chlorosilanes and TiCl₄ begin to etch fluoride powders, which tests only an order. Over 17 cases, the energy of an atom's whole removal from one flat face in r²SCAN+rVV10 put 28 of 38 like pairs (74%) in the measured order, where the mark was 75% and chance gives 50%. Those cases rest on seven slabs, and no other ligand or sort of surface was tested.", "A search with twice the effort and another seed led DFT to a form of one of the changed surfaces over 0.1 eV lower in 11 of 46 repeated cases (by up to 1.33 eV). Those repeats were made without any deeper search. On halides, slabs with 1.5 to 2.1 times the atoms changed 12 cases' energies by 0.076 eV on average (2.1% of their mean size), and by at most 0.22. VASP, on the same structures and where it found the same total moments, changed 26 cases' energies by 0.035 eV on average (1.3% of their mean size), and by at most 0.18. A finer k-mesh changed 24 cases' energies by 0.007 eV on average (0.2% of their mean size), and by at most 0.08.", "With two or more ligands on the atom, one search alone can miss a far lower form. ", "Molecules and crystals passed our check of the changes between like cases, against measured or tabulated enthalpies, which include the vibrations that these energies lack. r²SCAN+rVV10's mean errors, with their shares of the enthalpies' mean size, were 0.17 eV (5%) for 19 sublimations of halides, 0.10 eV (9%) for 13 gaseous dimers and adducts, 0.31 eV (33%) for 9 gas reactions that each exchange two to four F for Cl (half of it from InF₃ alone) and 0.33 eV (35%) for 4 reactions that form gaseous acetylacetonates. In the first two groups its values mostly lie above the enthalpies. On r²SCAN+rVV10's structures the four shares were 4, 8, 50 and 52% in HSE06-D3(BJ); 11, 10, 39 and 46% in rev-vdW-DF2; 43, 42, 41 and 53% in RPBE; 4, 5, 35 and 24% in ωB97M-V.", "Energies are electronic ones, extrapolated to no smearing, with no zero-point, thermal or entropy terms and no spin–orbit coupling. They hold for this slab and coverage, and the slab's size wasn't varied for this case.", "These are differences between minima. No barrier was calculated, nor any decomposition of the ligands, and each gas is the one written molecule, though some would condense or form larger ones."], "values": [{"quantity": "energy to take up the last ligand from its acid", "definition": "[the surface with 2 Cl on its Zr atom and 2 F fewer] + HCl → [the surface with 3 Cl on its Zr atom and 3 F fewer] + HF", "eV": {"r²SCAN+rVV10": 0.29, "HSE06-D3(BJ)": 0.14, "rev-vdW-DF2": 0.25, "RPBE": 0.31, "ωB97M-V": 0.29}, "agreement": "The 4 methods with dispersion agree on the sign, and span 0.15 eV, or 52% of r²SCAN+rVV10's value. RPBE, without dispersion, has the same sign as r²SCAN+rVV10."}, {"quantity": "energy for the atom to leave with its ligands", "definition": "[the surface with 3 Cl on its Zr atom and 3 F fewer] → [the surface without its Zr atom and 4 F] + ZrFCl₃", "eV": {"r²SCAN+rVV10": 1.78, "HSE06-D3(BJ)": 1.53, "rev-vdW-DF2": 1.18, "RPBE": -0.55, "ωB97M-V": 1.82}, "agreement": "The 4 methods with dispersion agree on the sign, and span 0.64 eV, or 36% of r²SCAN+rVV10's value. RPBE, without dispersion, has the opposite sign to r²SCAN+rVV10."}, {"quantity": "energy for the atom to leave as its plain halide", "definition": "[the starting surface] → [the surface without its Zr atom and 4 F] + ZrF₄", "eV": {"r²SCAN+rVV10": 2.1, "HSE06-D3(BJ)": 1.54, "rev-vdW-DF2": 1.21, "RPBE": -0.87, "ωB97M-V": 2.12}, "agreement": "The 4 methods with dispersion agree on the sign, and span 0.91 eV, or 43% of r²SCAN+rVV10's value. RPBE, without dispersion, has the opposite sign to r²SCAN+rVV10."}, {"quantity": "energy of the whole removal from this site", "definition": "[the starting surface] + 3 HCl → [the surface without its Zr atom and 4 F] + ZrFCl₃ + 3 HF", "eV": {"r²SCAN+rVV10": 2.69, "HSE06-D3(BJ)": 1.97, "rev-vdW-DF2": 1.89, "RPBE": -0.15, "ωB97M-V": 2.78}, "agreement": "The 4 methods with dispersion agree on the sign, and span 0.89 eV, or 33% of r²SCAN+rVV10's value. RPBE, without dispersion, has the opposite sign to r²SCAN+rVV10."}, {"quantity": "energy of the whole removal from the bulk crystal", "definition": "[one Zr atom's share of the bulk crystal] + 3 HCl → ZrFCl₃ + 3 HF", "eV": {"r²SCAN+rVV10": 3.18, "HSE06-D3(BJ)": 2.72, "rev-vdW-DF2": 2.57, "RPBE": 1.1, "ωB97M-V": 3.28}, "agreement": "The 4 methods with dispersion agree on the sign, and span 0.71 eV, or 22% of r²SCAN+rVV10's value. RPBE, without dispersion, has the same sign as r²SCAN+rVV10."}, {"quantity": "energy to take up the last ligand from another reagent", "definition": "[the surface with 2 Cl on its Zr atom and 2 F fewer] + SiCl₄ → [the surface with 3 Cl on its Zr atom and 3 F fewer] + SiFCl₃", "eV": {"r²SCAN+rVV10": -0.25, "HSE06-D3(BJ)": -0.3, "rev-vdW-DF2": -0.23, "RPBE": -0.15, "ωB97M-V": -0.23}, "agreement": "The 4 methods with dispersion agree on the sign, and span 0.07 eV, or 28% of r²SCAN+rVV10's value. RPBE, without dispersion, has the same sign as r²SCAN+rVV10."}, {"quantity": "energy of the whole removal from this site by that reagent", "definition": "[the starting surface] + 3 SiCl₄ → [the surface without its Zr atom and 4 F] + ZrFCl₃ + 3 SiFCl₃", "eV": {"r²SCAN+rVV10": 1.06, "HSE06-D3(BJ)": 0.66, "rev-vdW-DF2": 0.45, "RPBE": -1.53, "ωB97M-V": 1.21}, "agreement": "The 4 methods with dispersion agree on the sign, and span 0.76 eV, or 72% of r²SCAN+rVV10's value. RPBE, without dispersion, has the opposite sign to r²SCAN+rVV10."}], "notes": ["HSE06-D3(BJ), rev-vdW-DF2 and above all RPBE put the prepared surface below the rebuilt one, which shifts their values wherever only one side is rebuilt."], "states": {"about": "All of these are r²SCAN+rVV10's, unless a key names another method. An atom's number is its place in the cell, and a bonded neighbour is any atom within about 1.3 times the sum of the covalent radii. A slab's gap and edges are those of the whole thin slab at its k-points, surface states and underside included, so they aren't the material's own. Where a molecule has no bound empty level, its LUMO is a state of its box. The dipole is the whole cell's, and is positive where its positive end is on top. Numbers differ from state to state. Positions are those of the reacting atom, its ligands and their bonded neighbours, or of the atoms around a vacancy, with the vacuum along +z.", "each": [{"state": "the starting surface", "formula": "Zr₃₃F₁₃₂", "other_starts_relaxed_by_dft_lie_higher_by_eV": [0.06], "bonded_neighbours_Å": {"Zr161": "F164 1.88, F146 2.00, F165 2.04, F162 2.07, F141 2.07, F163 2.08"}, "bonds_that_tie_it_to_the_surface_Å": {"Zr161": [2.0, 2.04, 2.07, 2.07, 2.08]}, "bader_charges_e": {"Zr161": 2.88}, "gap_eV": {"r²SCAN+rVV10": 5.35, "HSE06-D3(BJ)": 6.89}, "band_edges_from_the_vacuum_eV": {"r²SCAN+rVV10": {"highest_filled": -10.2, "lowest_empty": -4.84}, "HSE06-D3(BJ)": {"highest_filled": -11.37, "lowest_empty": -4.48}}, "dipole_e_Å": 0.36, "positions_Å": "F141 9.02 8.54 17.37; F146 10.94 7.50 18.76; Zr161 9.47 8.69 19.39; F162 7.69 9.72 19.18; F163 10.50 10.39 18.79; F164 9.75 8.88 21.24; F165 8.31 7.00 19.41"}, {"state": "the surface with 2 Cl on its Zr atom and 2 F fewer", "formula": "Zr₃₃Cl₂F₁₃₀", "other_starts_relaxed_by_dft_lie_higher_by_eV": [0.02, 0.13, 0.15], "bonded_neighbours_Å": {"Zr161": "F163 2.08, F146 2.08, F141 2.15, F162 2.16, Cl165 2.33, Cl164 2.35"}, "bonds_that_tie_it_to_the_surface_Å": {"Zr161": [2.08, 2.08, 2.15, 2.16]}, "ligands'_bonds_to_metal_atoms_Å": ["Cl: Cl164–Zr161 2.35", "Cl: Cl165–Zr161 2.33"], "rise_from_its_starting_place_Å": 0.39, "bader_charges_e": {"Zr161": 2.67, "Cl164": -0.59, "Cl165": -0.56, "sum over the ligands": -1.15}, "gap_eV": {"r²SCAN+rVV10": 3.14, "HSE06-D3(BJ)": 4.13}, "dipole_e_Å": -0.04}, {"state": "the surface with 3 Cl on its Zr atom and 3 F fewer", "formula": "Zr₃₃Cl₃F₁₂₉", "other_starts_relaxed_by_dft_lie_higher_by_eV": [0.12, 0.12, 0.15], "bonded_neighbours_Å": {"Zr161": "F162 2.06, F146 2.08, F141 2.19, Cl164 2.32, Cl163 2.34, Cl165 2.62"}, "bonds_that_tie_it_to_the_surface_Å": {"Zr161": [2.06, 2.08, 2.19]}, "ligands'_bonds_to_metal_atoms_Å": ["Cl: Cl163–Zr161 2.34", "Cl: Cl164–Zr161 2.32", "Cl: Cl165–Zr23 2.57, Cl165–Zr161 2.62"], "rise_from_its_starting_place_Å": 0.56, "bader_charges_e": {"Zr161": 2.62, "Cl163": -0.58, "Cl164": -0.56, "Cl165": -0.64, "sum over the ligands": -1.77}, "gap_eV": {"r²SCAN+rVV10": 3.21, "HSE06-D3(BJ)": 4.2}, "band_edges_from_the_vacuum_eV": {"r²SCAN+rVV10": {"highest_filled": -8.52, "lowest_empty": -5.31}, "HSE06-D3(BJ)": {"highest_filled": -9.15, "lowest_empty": -4.95}}, "dipole_e_Å": -0.02, "positions_Å": "Zr23 11.21 11.23 16.99; F141 8.09 9.45 18.57; F146 10.51 7.77 18.28; Zr161 9.50 8.50 19.95; F162 8.23 6.95 19.44; Cl163 8.29 9.56 21.64; Cl164 10.90 7.27 21.34; Cl165 10.90 10.66 19.47"}, {"state": "HCl", "formula": "HCl", "bonded_neighbours_Å": {"H1": "Cl2 1.28"}, "bader_charges_e": {"H1": 0.29, "Cl2": -0.29}}, {"state": "HF", "formula": "HF", "bonded_neighbours_Å": {"H1": "F2 0.92"}, "bader_charges_e": {"H1": 0.72, "F2": -0.72}}, {"state": "the surface without its Zr atom and 4 F", "formula": "Zr₃₂F₁₂₈", "other_starts_relaxed_by_dft_lie_higher_by_eV": [0.28], "bonded_neighbours_Å": {"F141": "Zr21 1.88", "F160": "Zr23 1.87", "Zr21": "F141 1.88, F142 1.91, F114 2.12, F111 2.14, F127 2.17, F110 2.21, F128 2.25", "Zr30": "F147 1.87, F128 2.02, F117 2.04, F134 2.04, F139 2.05, F109 2.12", "Zr26": "F148 1.87, F118 2.07, F122 2.08, F120 2.08, F125 2.10, F126 2.15, F121 2.20", "Zr22": "8 F at 2.07 to 2.14"}, "gap_eV": {"r²SCAN+rVV10": 5.56, "HSE06-D3(BJ)": 7.06}, "dipole_e_Å": 0.02, "positions_Å": "Zr21 5.99 9.62 17.95; Zr22 8.85 8.41 15.14; Zr26 12.36 7.21 17.04; Zr30 7.30 5.73 17.91; F141 6.92 10.15 19.50; F160 11.33 11.30 18.92"}, {"state": "ZrFCl₃", "formula": "ZrCl₃F", "bonded_neighbours_Å": {"Zr1": "F2 1.88, Cl5 2.33, Cl3 2.33, Cl4 2.33"}, "bader_charges_e": {"Zr1": 2.46, "F2": -0.66, "Cl3": -0.6, "Cl4": -0.6, "Cl5": -0.6}, "homo_lumo_gap_eV": {"r²SCAN+rVV10": 5.49, "HSE06-D3(BJ)": 6.4}, "positions_Å": "Zr1 7.87 7.92 8.00; F2 7.62 6.32 8.95; Cl3 7.92 9.69 9.50; Cl4 6.10 8.19 6.51; Cl5 9.88 7.79 6.83"}, {"state": "ZrF₄", "formula": "ZrF₄", "bonded_neighbours_Å": {"Zr1": "F5 1.90, F3 1.90, F2 1.90, F4 1.90"}, "bader_charges_e": {"Zr1": 2.75, "F5": -0.69}}, {"state": "SiCl₄", "formula": "SiCl₄", "bonded_neighbours_Å": {"Si1": "Cl3 2.02, Cl2 2.02, Cl5 2.02, Cl4 2.02"}, "bader_charges_e": {"Si1": 3.03, "Cl5": -0.76}}, {"state": "SiFCl₃", "formula": "SiCl₃F", "bonded_neighbours_Å": {"Si1": "F2 1.57, Cl3 2.01, Cl4 2.01, Cl5 2.01"}, "bader_charges_e": {"Si1": 3.14, "F2": -0.86, "Cl5": -0.76}}]}, "run_times": ["r²SCAN+rVV10 relaxation in our DFT code, with the learned potential PET-MAD choosing the steps, 14 runs (160 to 165 atoms): 61 to 189 s each on 16 vCPUs (AMD EPYC, AMD EPYC 9755, Intel Xeon).", "r²SCAN+rVV10 single point in our DFT code, with a search for lower electronic states, 14 runs (160 to 165 atoms): 142 to 325 s each on 16 vCPUs (AMD EPYC, AMD EPYC 9755, Intel Xeon).", "search for low forms with the learned potential PET-MAD and D3(BJ), 9 runs (160 to 165 atoms): 2,337 to 4,687 s each on 16 vCPUs (AMD EPYC, Intel Xeon).", "search for low forms with the learned potential PET-MAD and D3(BJ) (165 atoms): 3,458 s on 32 vCPUs (AMD EPYC).", "rev-vdW-DF2 single point in our DFT code, with a search for lower electronic states, 5 runs (160 to 165 atoms): 96 to 187 s each on 16 vCPUs (AMD EPYC, AMD EPYC 9755, Intel Xeon).", "RPBE single point in our DFT code, with a search for lower electronic states, 5 runs (160 to 165 atoms): 77 to 146 s each on 16 vCPUs (AMD EPYC, AMD EPYC 9755).", "HSE06-D3(BJ) single point in our DFT code, with a search for lower electronic states (165 atoms): 23 s on one H100.", "ωB97M-V single point in our DFT code, with a search for lower electronic states (165 atoms): 79 s on one H100.", "HSE06-D3(BJ) single point in our DFT code, with a search for lower electronic states, 4 runs (160 to 165 atoms): 21 to 30 s each on one H200.", "ωB97M-V single point in our DFT code, with a search for lower electronic states, 4 runs (160 to 165 atoms): 59 to 71 s each on one H200.", "search for a molecule's low forms with the learned potential OrbMol-v2, 6 runs (2 to 5 atoms): 9 to 22 s each on 8 vCPUs (AMD EPYC, Intel Xeon).", "r²SCAN+rVV10 relaxation of a molecule in our DFT code, with the learned potential OrbMol-v2 choosing the steps, 6 runs (2 to 5 atoms): 12 to 17 s each on 16 vCPUs (AMD EPYC).", "r²SCAN+rVV10 single point of a molecule in our DFT code, with a search for lower electronic states, 6 runs (2 to 5 atoms): 31 to 44 s each on 8 vCPUs (AMD EPYC).", "rev-vdW-DF2 single point of a molecule in our DFT code, with a search for lower electronic states, 6 runs (2 to 5 atoms): 18 to 26 s each on 8 vCPUs (AMD EPYC).", "RPBE single point of a molecule in our DFT code, with a search for lower electronic states, 6 runs (2 to 5 atoms): 9 to 13 s each on 8 vCPUs (AMD EPYC).", "HSE06-D3(BJ) single point of a molecule in our DFT code, with a search for lower electronic states, 4 runs (2 to 5 atoms): 17 to 28 s each on 8 vCPUs (AMD EPYC).", "ωB97M-V single point of a molecule in our DFT code, with a search for lower electronic states, 4 runs (2 to 5 atoms): 60 to 99 s each on 8 vCPUs (AMD EPYC).", "HSE06-D3(BJ) single point of a molecule in our DFT code, with a search for lower electronic states (5 atoms): 10 s on one H100.", "ωB97M-V single point of a molecule in our DFT code, with a search for lower electronic states (5 atoms): 19 s on one H100.", "HSE06-D3(BJ) single point of a molecule in our DFT code, with a search for lower electronic states (5 atoms): 12 s on one H200.", "ωB97M-V single point of a molecule in our DFT code, with a search for lower electronic states (5 atoms): 14 s on one H200.", "r²SCAN+rVV10 single point of the bulk crystal in our DFT code, with a search for lower electronic states (30 atoms): 18 s on 16 vCPUs (AMD EPYC).", "rev-vdW-DF2 single point of the bulk crystal in our DFT code, with a search for lower electronic states (30 atoms): 11 s on 16 vCPUs (AMD EPYC).", "RPBE single point of the bulk crystal in our DFT code, with a search for lower electronic states (30 atoms): 10 s on 16 vCPUs (AMD EPYC).", "HSE06-D3(BJ) single point of the bulk crystal in our DFT code, with a search for lower electronic states (30 atoms): 23 s on one H200.", "ωB97M-V single point of the bulk crystal in our DFT code, with a search for lower electronic states (30 atoms): 36 s on one H200."]}